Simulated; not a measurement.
{"formula": "Ge", "space_group": "Fd-3m", "property": "a calculation that gave no result", "of": "a U for most anions' p and metals' d shells, and the gap", "method": {"name": "ACBN0, starting from the crystal as relaxed in r²SCAN", "program": "Octopus 16.4", "in_general": "ACBN0 gives most anions' p shells and most metals' filled or filling d shells a U, from their Hartree–Fock energy, self-consistently in PBEsol without spin–orbit coupling. Its orbitals aren't orthogonalised, which can change gaps by 1 eV. A magnet starts from its ground state's order, and its orbitals' states aren't searched. On 67 crystals, four magnetic, our tests missed measured gaps by 0.5 eV on average, and by up to 2.4. Our own scripts read the gaps from them."}, "notes": ["Its times may leave out other runs that it had begun."], "structure": {"origin_choice": 2, "cell": {"a": 5.673}, "sites": [["Ge", "8a", 0.125, 0.125, 0.125]], "relaxed_in": "r²SCAN", "starting_structure": "a measured one from the Crystallography Open Database"}, "notes_on_the_results": {"notes": ["With ACBN0's U's the electrons did not reach self-consistency."]}, "run_times": {"this_calculation": ["Octopus, PBEsol ACBN0 self-consistent DFT+U ground state, with its SCF unconverged (2 atoms, 4×4×4 k-mesh, 24×24×24 real-space grid): 4.4 min on 16 vCPUs (AMD EPYC)."]}}